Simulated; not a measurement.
{"formula": "Bi4Si3O12", "space_group": "I-43d", "property": "the electronic and static permittivities, Born charges and optical vibrations at Γ", "method": {"name": "the dielectric response, starting from the crystal as relaxed in r²SCAN+D4", "program": "our DFT code", "run_in": "r²SCAN+D4", "as_run": ["Our DFT code calculated the response to a field by perturbation theory in r²SCAN, and the vibrations at Γ from displacements in r²SCAN+D4, for the relaxed crystal."], "by_quantity": ["birefringence: r²SCAN, of the electrons alone, at long wavelengths; in size", "electronic permittivity: r²SCAN", "refractive index: r²SCAN, of the electrons alone, at long wavelengths"], "in_general": "Perturbation theory gives the electronic permittivity and, except in most magnets, the Born charges. Where it can't take the ground state's functional, another stands in. Harmonic vibrations give the ions' part. Against measurements, r²SCAN's electronic permittivity was typically 5% off (HSE06's 2%), at worst 31% high or 66% low, and the top frequency 3%. Across 120 crystals, r²SCAN's static permittivity was typically 4% off below 20, and 21% above. Our DFT code gives the electrons' response and force constants. A repeat uses VASP. Our own scripts take slopes where runs give only forces or Berry phases, impose symmetry and sum rules, find the modes, and apply Gonze and Lee's formulas."}, "notes": ["Our DFT code calculated the response to a field by perturbation theory in r²SCAN, and the vibrations at Γ from displacements in r²SCAN+D4, for the relaxed crystal."], "values": {"electronic_permittivity": "3.96 (in r²SCAN)", "static_permittivity": 15.7, "refractive_index": "1.99 (in r²SCAN)", "birefringence": "0 (in r²SCAN)", "lowest_optical_vibration_at_Γ_in_cm⁻¹": 55, "highest_vibration_at_Γ_without_the_longitudinal_shift_in_cm⁻¹": 989, "highest_vibration_at_Γ_with_the_longitudinal_shift_in_cm⁻¹": 1000}, "structure": {"cell": {"a": 10.262}, "sites": [["Bi", "16c", 0.0825, 0.0825, 0.0825], ["Si", "12a", 0.375, 0, 0.25], ["O", "48e", 0.0376, 0.1184, 0.6904]], "relaxed_in": "r²SCAN+D4", "starting_structure": "a measured one from the Crystallography Open Database"}, "notes_on_the_results": {"notes": ["Electronic permittivity ε∞, with the ions held: 3.96. Well below the gap and above the vibrations, the mean gives a refractive index of 1.990.", "Born charges in e, as means over directions: Bi +4.29 (principal values +3.60, +4.63 and +4.63), Si +3.65 (principal values +3.22, +3.86 and +3.86), O −2.34 (principal values −3.45, −2.40 and −1.17).", "Static permittivity, with the ions free and the cell held: 15.7. Of the 11.7 that the ions add to the mean, 7.29 comes from the vibration at 173 cm⁻¹ (kinetic energy 66% O, 19% Bi and 15% Si) and 1.01 from that at 68 cm⁻¹ (90% Bi). The polar vibrations' mean frequency, weighted by what each adds and taken over inverse squares, is 152 cm⁻¹.", "Optical vibrations at Γ, without the longitudinal shift, run from 55 to 989 cm⁻¹, and number 111. The lowest one's kinetic energy is 85% Bi and 13% O, and the highest one's 61% O and 39% Si. With the field that a long polar wave brings, the highest frequency in any direction is 1000 cm⁻¹."]}, "run_times": {"this_calculation": ["Our DFT code, r²SCAN+D4 finite-difference Γ-point phonons with their ground state (38 atoms, 3×3×3 k-mesh): 3.0 min on 16 vCPUs (Intel Xeon).", "Our DFT code, r²SCAN DFPT permittivity and Born charges with their ground state (38 atoms, 3×3×3 k-mesh): 56 s on 16 vCPUs (AMD EPYC).", "Together these used 62 vCPU-minutes."]}}